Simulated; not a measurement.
{"formula": "Y2Te2Se", "space_group": "Ibam", "property": "Bader charges", "method": {"name": "r²SCAN+rVV10, with Bader's analysis of the density", "program": "our DFT code", "known_error": "In our tests on over 100 crystals, our DFT code's and VASP's mean charges of an element differed by 0.01 e in the median, and by about 0.3 e at most, in perchlorates, where our DFT code's match a calculation with all the electrons."}, "notes": ["A Bader charge is not an oxidation state: in a salt it's usually smaller, and in an alloy it also counts how the atoms share the space.", "Our own script averages the atoms' charges, and gives any maximum of the density on a bond between two like atoms of a non-metal or metalloid to those atoms.", "The values leave out spin–orbit coupling."], "caution": "The crystal's structure or ground state is in some doubt; see the notes after the results.", "values": {"mean_charges_e": {"Y": 1.9, "Te": -1.26, "Se": -1.26}, "mean_basin_volumes_Å3": {"Y": 16.4, "Te": 44.0, "Se": 31.7}}, "structure": {"cell": {"a": 8.115, "b": 11.53, "c": 6.517}, "sites": [["Y", "8j", 0.2433, 0.1024, 0], ["Te", "8j", 0.126, 0.3519, 0], ["Se", "4a", 0, 0, 0.25]], "relaxed_in": "r²SCAN+rVV10", "starting_structure": "a calculated one from the Alexandria database"}, "ground_state": {"method": "r²SCAN+rVV10", "program": "our DFT code", "energy_above_hull_meV_per_atom": 88, "magnetic_order": "none"}, "notes_on_the_results": {"notes": ["The remaining notes are on the crystal's structure and ground state.", "In r²SCAN+rVV10, a gap as narrow as this crystal's is often half the real one, or less."]}, "run_times": {"this_property": ["Our DFT code, r²SCAN+rVV10 single point with Bader charges (10 atoms, 360 k-points): 17 s on 16 vCPUs (AMD EPYC)."]}}